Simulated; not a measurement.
{"formula": "ScCoAl", "space_group": "P-62m", "property": "electric field gradients and quadrupole couplings", "method": {"name": "r²SCAN", "program": "dft", "known_error": "In our tests on 74 crystals, none a known magnet or with a U, 83 quadrupole couplings lay typically 10% from the measured ones, but small ones can be far off, and in four salts with nearly degenerate d orbitals Fe's Mössbauer splittings were mostly 1.6 to 3 times too large."}, "notes": ["The gradients are for atoms at rest. Vzz is the tensor's principal value of largest size. A coupling is the size of eQVzz/h, for the isotope's tabulated quadrupole moment Q (Stone, IAEA, INDC(NDS)-0833, 2021). A site's number counts its element's sites in the structure's order.", "The gradients are those of the magnetic state, whose order, uneven filling of the orbitals or slight distortion can give a site a gradient or an asymmetry that the structure's symmetry forbids. Where it makes a site's atoms differ, the largest is given. An NQR line leaves out the hyperfine field of that order, which would split it.", "The remaining notes are on the crystal's structure and ground state.", "r²SCAN puts the magnetic metals Cr, Fe and Co too low in energy beside many of their compounds, so one that has been made can seem unstable, most of all where that element is among its competing phases.", "r²SCAN can give a metal moments that are too large, or that the real one lacks, and can choose the wrong order."], "caution": "Some of these results are doubtful; see the notes after them.", "structure": {"cell": {"a": 6.806, "c": 3.504}, "sites": [["Sc", "3f", 0.409, 0, 0], ["Co", "1a", 0, 0, 0], ["Co", "2d", "1/3", "2/3", 0.5], ["Al", "3g", 0.7526, 0, 0.5]], "relaxed_in": "r²SCAN", "starting_structure": "a calculated one from the Open Quantum Materials Database"}, "values": {"sites": {"Sc": {"Vzz_1e21_V_per_m2": -1.17, "asymmetry": 0.34, "isotope": "45Sc", "quadrupole_coupling_size_MHz": 6.22, "highest_NQR_line_MHz": 1.32}, "Co1": {"Vzz_1e21_V_per_m2": 3.9, "asymmetry": 0.0, "isotope": "59Co", "quadrupole_coupling_size_MHz": 39.6, "highest_NQR_line_MHz": 8.48}, "Co2": {"Vzz_1e21_V_per_m2": 7.16, "asymmetry": 0.0, "isotope": "59Co", "quadrupole_coupling_size_MHz": 72.8, "highest_NQR_line_MHz": 15.6}, "Al": {"Vzz_1e21_V_per_m2": -0.85, "asymmetry": 0.28, "Vzz_axis": "at right angles to c", "isotope": "27Al", "quadrupole_coupling_size_MHz": 3.01, "highest_NQR_line_MHz": 0.889}}}, "ground_state": {"method": "r²SCAN", "program": "dft", "energy_above_hull_meV_per_atom": 70, "magnetic_order": "antiferromagnetic"}, "notes_on_the_results": {"notes": ["By Löwdin's projections, Al's p orbital along the axis of Vzz holds 0.84 electrons, and the two across it 0.84 each on average. These counts move charge from anions to cations, so they compare only between sites with like neighbours, and to about 0.03 electron. In our tests an imbalance of under 0.2 electron followed the gradient poorly.", "At Sc, Co1 and Co2, a coarser mesh of k-points may change the gradient by up to a quarter, or by 0.04 × 10²¹ V/m² where it is small.", "The remaining notes are on the crystal's structure and ground state.", "Another structure of this formula, one from the Materials Project in space group Amm2, lies 32 meV per atom below the crystal."]}, "run_times": {"this_property": ["r²SCAN single point with electric field gradients, 2 runs (9 atoms, spin-polarised): 42 s (1,800 k-points) and 82 s (3,312 k-points) on 16 vCPUs (AMD EPYC).", "r²SCAN single point (9 atoms, 896 k-points, spin-polarised): 42 s on 16 vCPUs (AMD EPYC).", "Together these used 44 vCPU-minutes."]}}